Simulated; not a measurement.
{"formula": "Mg2B24C", "space_group": "P-4n2", "property": "effective masses", "method": {"name": "r²SCAN without spin–orbit coupling or phonons, as the bare bands' conductivity masses, averaged over each edge's carriers at 300 K", "program": "The DFT code and BoltzTraP2 26.3.1", "known_error": "In our tests against HSE06 with spin–orbit coupling, r²SCAN's mean masses were 8% off for the electrons of 12 semiconductors and 13% off for the holes of nine, which were mostly too light."}, "notes": ["A carrier's mass is the harmonic mean over directions.", "The distance to the next band is the least at one k-point, among the states within 0.1 eV of the edge.", "The remaining notes are on the crystal's structure and ground state.", "The gap in r²SCAN is typically 20 to 30% too narrow, by our tests."], "caution": "Some of these results are doubtful; see the notes after them.", "structure": {"cell": {"a": 8.947, "c": 5.077}, "sites": [["Mg", "2a", 0, 0, 0], ["Mg", "2c", 0, 0.5, 0.25], ["B", "8i", 0.0778, 0.2407, 0.9153], ["B", "8i", 0.0797, 0.3252, 0.5985], ["B", "8i", 0.0926, 0.7692, 0.0874], ["B", "8i", 0.0985, 0.6938, 0.4164], ["B", "8i", 0.116, 0.1283, 0.6245], ["B", "8i", 0.2354, 0.2514, 0.4149], ["C", "2b", 0, 0, 0.5]], "relaxed_in": "r²SCAN", "starting_structure": "a calculated one from the Materials Project"}, "values": {"electron_mass_mₑ": 0.43, "electron_masses_by_direction_mₑ": {"in the ab plane": 0.61, "along c": 0.27}, "electron_density_of_states_mass_mₑ": 0.72, "effective_density_of_conduction_states_at_300_K_per_cm3": 1.5e+19, "conduction_bottom_at": "A", "distance_to_the_next_conduction_band_eV": 0.0, "hole_mass_mₑ": 0.89, "hole_masses_by_direction_mₑ": {"in the ab plane": 2.2, "along c": 0.4}, "hole_density_of_states_mass_mₑ": 1.6, "effective_density_of_valence_states_at_300_K_per_cm3": 5.3e+19, "valence_top_at": "Γ", "distance_to_the_next_valence_band_eV": 0.0}, "ground_state": {"method": "r²SCAN", "program": "dft", "energy_above_hull_meV_per_atom": 0, "magnetic_order": "none"}, "notes_on_the_results": {"notes": ["Two bands meet at the conduction bottom.", "HSE06 puts the valence top at A, so the holes' masses may differ from these."]}, "run_times": {"this_property": ["r²SCAN single point with band energies, 6 runs (54 atoms, 24 k-points): from 12 s (bands at 24 k-points) to 93 s (bands at 320 k-points) on 16 vCPUs, summing to 5.6 min.", "BoltzTraP2, band interpolation and Boltzmann transport (54 atoms, 10 bands, 311 irreducible k-points): 8 s on 4 vCPUs (AMD EPYC).", "Together these used 90 vCPU-minutes."]}}